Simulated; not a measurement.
{"formula": "Mn2IrSi", "space_group": "F-43m", "property": "relaxed structure and formation energy", "method": {"name": "r²SCAN", "program": "dft", "known_error": "On magnetic metals in our tests, it missed measured formation enthalpies by 0.08 eV per atom and volumes by 2% on average. Its competing phases and elements may have used any of our builds. Put on one zero, their energies agreed within 0.13 meV per atom in nine of ten, but about one magnetic run in fifty ended in another state."}, "notes": ["A learned potential took the relaxation's first steps, and DFT finished it. No distortion of lower symmetry was looked for, except any that an order of spins or orbitals brings, so the crystal may be unstable against one.", "The values with spin–orbit coupling rest on a further run, with no atom moved and the spins started along c. All the others leave it out.", "The hull is built from a list of measured and predicted phases of these elements, in the same method. Most of those were relaxed by a learned potential and then loosely by DFT, which in a few left the potential's cell as it was.", "In our tests the cohesive energies of 22 transition metals missed by 0.4 eV per atom on average, and a compound carries its elements' errors in proportion.", "The states at the Fermi level are averaged over about 0.1 eV.", "A label such as Mn1 counts that element's sites, in the structure's order.", "The formation energy is relative to antiferromagnetic δ-Mn (lower in r²SCAN than its usual form), fcc Ir and diamond Si.", "Our list of phases has no other structure of this formula, so none was compared.", "r²SCAN can give a metal moments that are too large, or that the real one lacks, and can choose the wrong order.", "r²SCAN's large moments on Mn made several metals' volumes over 5% too large in our tests."], "caution": "Some of these results are doubtful; see the notes after them.", "values": {"formation_energy_eV_per_atom": -0.422, "energy_above_hull_meV_per_atom": 148, "cohesive_energy_eV_per_atom": 4.98, "band_gap_eV": 0.0, "states_at_fermi_level_per_eV_per_atom": 0.62, "unenhanced_sommerfeld_coefficient_mJ_per_K2_per_mol_of_atoms": 1.46, "density_g_per_cm3": 10.34, "volume_Å3_per_atom": 13.25, "magnetic_order": "antiferromagnetic", "kind_of_order_is_decided_in_this_method": false, "net_moment_μB_per_formula_unit": 0.0, "formation_energy_with_spin_orbit_eV_per_atom": -0.417, "band_gap_with_spin_orbit_eV": 0.0, "states_at_fermi_level_with_spin_orbit_per_eV_per_atom": 0.59, "dimensions_of_bonding": 3, "is_polar": false, "nearest_neighbours_Å": {"Mn–Ir": 2.58, "Mn–Mn": 2.58, "Mn–Si": 2.58}, "neighbours": {"Mn1": "4 Mn at 2.58 Å, 4 Si at 2.58 Å and 6 Ir at 2.98 Å", "Mn2": "4 Mn at 2.58 Å, 4 Ir at 2.58 Å and 6 Si at 2.98 Å", "Ir": "10 Mn (4 at 2.58 and 6 at 2.98 Å) and 4 Si at 2.58 Å", "Si": "10 Mn (4 at 2.58 and 6 at 2.98 Å) and 4 Ir at 2.58 Å"}, "lowest_mixture_of_other_formulas": [{"formula": "Mn3IrSi", "space_group": "P2_13", "share_of_atoms": 0.625, "formation_energy_eV_per_atom": -0.483, "structure_is_from": "the Materials Project"}, {"formula": "MnIrSi", "space_group": "Pnma", "share_of_atoms": 0.375, "formation_energy_eV_per_atom": -0.715, "structure_is_from": "the Materials Project"}], "energy_above_that_mixture_meV_per_atom": 148}, "structure": {"cell": {"a": 5.963}, "sites": [["Mn", "4a", 0, 0, 0], ["Mn", "4c", 0.25, 0.25, 0.25], ["Ir", "4b", 0.5, 0.5, 0.5], ["Si", "4d", 0.75, 0.75, 0.75]], "relaxed_in": "r²SCAN", "before_relaxation": {"source": "a calculated one from the Open Quantum Materials Database", "space_group": "F-43m", "cell": {"a": 5.817}, "sites": [["Mn", "4a", 0, 0, 0], ["Mn", "4c", 0.25, 0.25, 0.25], ["Ir", "4b", 0.5, 0.5, 0.5], ["Si", "4d", 0.75, 0.75, 0.75]]}}, "notes_on_the_results": {"notes": ["The magnetic order is undecided, since the lowest states are too close to rank with confidence.", "In its magnetic order, a distortion strains the crystal by up to 0.3% and shifts atoms by up to 0.03 Å, which is averaged out in the structure that is given."]}, "run_times": {"relaxation_and_ground_state": ["The learned potential PET-OMat, first guess at the structure, which DFT may not use (4 atoms): 7 s on 4 vCPUs (AMD EPYC).", "r²SCAN single point, 11 runs (spin-polarised): from 4 s (4 atoms, 9×9×9 k-mesh, light settings) to 17 s (8 atoms, 512 k-points, light settings) on 4 vCPUs (AMD EPYC), summing to 1.7 min.", "r²SCAN single point, 3 runs (16 atoms, 256 k-points, spin-polarised, light settings): 11 to 18 s each on 16 vCPUs (AMD EPYC), summing to 40 s.", "r²SCAN relaxation (4 atoms, 9×9×9 k-mesh, spin-polarised, 9 steps): 15 s on 4 vCPUs (AMD EPYC).", "r²SCAN relaxation, 3 runs (spin-polarised): from 10 s (8 atoms, 392 k-points, 5 steps) to 36 s (8 atoms, 392 k-points, 16 steps) on 16 vCPUs, summing to 58 s.", "r²SCAN single point with band energies (8 atoms, 864 k-points, bands at 213 k-points, spin-polarised): 21 s on 16 vCPUs (AMD EPYC).", "r²SCAN single point with density of states (8 atoms, 196 k-points, 1,568-point k-mesh for the density of states, spin-polarised): 16 s on 16 vCPUs (AMD EPYC).", "r²SCAN+SOC single point with density of states (8 atoms, 196 k-points, 1,568-point k-mesh for the density of states): 73 s on 16 vCPUs (AMD EPYC).", "Together these used 64 vCPU-minutes."]}}